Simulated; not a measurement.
{"formula": "PbIn2Br4", "space_group": "C2/m", "property": "Bader charges", "method": {"name": "r²SCAN+rVV10, with Bader's analysis of the density", "program": "our DFT code", "known_error": "In our tests on over 100 crystals, our DFT code's and VASP's mean charges of an element differed by 0.01 e in the median, and by about 0.3 e at most, in perchlorates, where our DFT code's match a calculation with all the electrons."}, "notes": ["A Bader charge is not an oxidation state: in a salt it's usually smaller, and in an alloy it also counts how the atoms share the space.", "Our own script averages the atoms' charges, and gives any maximum of the density on a bond between two like atoms of a non-metal or metalloid to those atoms.", "The values leave out spin–orbit coupling.", "The remaining notes are on the crystal's structure and ground state.", "Without spin–orbit coupling, the gap in r²SCAN+rVV10 of a compound of Pb, Bi or Po can be far wider than the real one, as it is in PbTe and Bi₂Te₃.", "With spin–orbit coupling a gap in r²SCAN+rVV10 is usually too narrow, so it needn't be nearer the real one than the gap without."], "caution": "The crystal's structure or ground state is in some doubt; see the notes after the results.", "values": {"mean_charges_e": {"Pb": 1.19, "In": 0.72, "Br": -0.66}, "mean_basin_volumes_Å3": {"Pb": 25.2, "In": 29.0, "Br": 36.6}}, "structure": {"cell": {"a": 12.45, "b": 4.558, "c": 9.286, "beta": 119.43}, "sites": [["Pb", "2a", 0, 0, 0], ["In", "4i", 0.3493, 0, 0.3626], ["Br", "4i", 0.0977, 0, 0.369], ["Br", "4i", 0.317, 0, 0.911]], "relaxed_in": "r²SCAN+rVV10", "starting_structure": "a calculated one from the Alexandria database"}, "ground_state": {"method": "r²SCAN+rVV10", "program": "our DFT code", "energy_above_hull_meV_per_atom": 41, "magnetic_order": "none"}, "notes_on_the_results": {"notes": ["The remaining notes are on the crystal's structure and ground state.", "The crystal's relaxation moved far from the starting structure."]}, "run_times": {"this_property": ["Our DFT code, r²SCAN+rVV10 single point with Bader charges (7 atoms, 180 k-points): 33 s on 4 vCPUs (Intel Xeon)."]}}